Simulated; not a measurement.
{"formula": "IrSe2", "space_group": "Pnma", "property": "optical response and colour of a metal", "method": {"name": "r²SCAN", "program": "dft", "known_error": "In our tests on 21 metals, its reflectance near 633 nm missed the measured one by 4 percentage points in the median, but by 19 to 28 in copper, TiN and AuAl₂, and in an earlier test by 38 in VN."}, "notes": ["The spectrum is that of independent particles, without local fields or spin–orbit coupling. The free electrons' damping isn't calculated, but taken as 0.1 eV. The transitions between bands are smeared by 0.1 eV, and their lifetimes, which would smooth peaks and dips, are left out.", "A reflectance is a flat surface's at normal incidence, and the colour is that of its mirror reflection in daylight. They and ε are means over polarisations. The film is free-standing and has that mean ε, and the sunlight is AM1.5G. The sphere is far smaller than the wavelength, and a value for a range is a mean over photon energy.", "The lowest plasmon is taken as the first energy at which ε₁ rises through zero with an ε₂ under 2, or under 5 if that zero is sharp. The strongest peak of energy loss can lie far higher. Over 8 eV ε₁ often grazes zero, so the plasmon can be many eV wide, and another zero could have counted. Its energy hasn't been tested against measurement.", "The remaining notes are on the crystal's structure and ground state.", "A crystal with this formula and space group has been made, but this one began from another, predicted structure, and needn't have the same arrangement of atoms."], "caution": "The crystal's structure or ground state is in some doubt; see the notes after the results.", "structure": {"cell": {"a": 12.444, "b": 3.746, "c": 5.115}, "sites": [["Ir", "4c", 0.1348, 0.25, 0.0278], ["Se", "4c", 0.3088, 0.25, 0.8066], ["Se", "4c", 0.4475, 0.25, 0.2707]], "relaxed_in": "r²SCAN", "starting_structure": "a calculated one from the Alexandria database"}, "values": {"unscreened_plasma_energy_of_free_electrons_eV": 2.27, "least_unscreened_plasma_energy_over_polarisations_eV": 0.84, "polarisation_of_plasmon_and_onset": "along a", "lowest_plasmon_eV": 22.1, "interband_onset_eV": null, "reflectance_percent": {"450 nm": 47, "550 nm": 45, "633 nm": 45, "650 nm": 46}, "permittivity_at_633_nm": {"ε1": 9.2, "ε2": 14}, "interband_ε2": {"0.5 eV": 18, "0.75 eV": 18, "1 eV": 6.3, "1.25 eV": 10, "1.5 eV": 19, "2 eV": 14, "3 eV": 15, "5 eV": 8.5}, "colour_CIELAB": {"L*": 73, "a*": 0, "b*": -1, "C*": 1}, "sunlight_absorbed_by_an_opaque_piece_percent": 54, "daylight_through_a_10_nm_film_percent": 29, "width_of_hyperbolic_range_eV": 0.2, "absorption_of_a_small_sphere_in_water_um2_per_um3": {"400 to 700 nm": 11, "700 to 1350 nm": 3.1}, "mean_interband_ε2_from_800_to_2500_nm": 14}, "ground_state": {"method": "r²SCAN", "program": "dft", "energy_above_hull_meV_per_atom": 33, "magnetic_order": "none"}, "notes_on_the_results": {"notes": ["The free electrons' plasma energy is 2.27 eV (3.2 along a, 2.2 along b and 0.8 along c). The plasmon is given for light polarised along a, where the crystal conducts best. That polarisation's ε₁ first rises through zero at 0.59 eV, but with an ε₂ of 36 that is too damped to count as a plasmon. The lowest zero that is sharp, or has little loss, is the plasmon at 22.10 eV.", "Up to 8 eV, the mean ε₂ of the transitions between bands has local peaks of 22 at 0.6 eV, 20 at 1.6 eV and 16 at 2.6 eV. For light polarised along a, the ε₂ of the transitions between bands is already over 1 at 0.3 eV, the lowest energy that is looked at, so no onset is given. A clear window, in which it stays under 1 just above the plasmon, is looked for only where the plasmon lies under 5 eV.", "At 633 nm, by axis, ε is 5.3 + 20i along a, 17 + 6.7i along b and 5.6 + 16i along c. Depending on the polarisation, it reflects 50% along a, 39% along b and 46% along c, a contrast of 11 points.", "The absorption of a small sphere of it in water has no strong, clear peak between 0.5 and 5 eV, but rises to 56 μm² per μm³ by 5 eV. The sphere's plasmon needs ε₁ near −3.5 and a small ε₂.", "From 0.3 eV, the lowest energy that is looked at, to 0.50 eV the crystal is hyperbolic: ε₁ is negative for one polarisation and positive for another, and in both larger in size than ε₂. The loss matters least at 0.36 eV, where ε is −44 + 44i along a, −27 + 18i along b and 36 + 19i along c. Its upper end is set by the negative ε₁, and just beyond it ε is −6.5 + 6.9i along b.", "The remaining notes are on the crystal's structure and ground state.", "The crystal lies 33 meV per atom above another structure of this formula, a measured one (COD 9009096) in space group Pnma too but with its atoms arranged differently."]}, "run_times": {"this_property": ["r²SCAN single point with independent-particle optics (12 atoms, 252 k-points, 126-point k-mesh for the optics, 189 bands, k·p interpolation between the k-points): 2.1 min on 4 vCPUs (AMD EPYC)."]}}